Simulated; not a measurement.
{"formula": "Cs2CoF6", "space_group": "Fm-3m", "property": "Raman spectrum", "method": {"name": "harmonic modes at Γ, from force constants by displacements in r²SCAN+U", "program": "The DFT code, with our own scripts for the modes and their symmetries", "known_error": "In our tests on 11 magnets with a gap, ten of them with a U, half of 62 measured Raman lines were met within 1.2%, and nine in ten within 3.8%."}, "notes": ["Only a few kinds of bond are examined in naming a mode's motion, so it may also stretch others.", "The magnetic order has less symmetry than the atoms, and the modes are averaged over its domains, so any splitting that it causes is left out.", "Scattering by magnons is left out.", "The remaining notes are on the crystal's structure and ground state.", "In our tests on five chlorides and bromides, the gap in r²SCAN with a U was up to 1.5 eV too narrow. We have tested no fluoride, whose gap may be several eV too narrow.", "r²SCAN+U can choose the wrong magnetic order, or give one to a crystal that really has none."], "caution": "The crystal's structure or ground state is in some doubt; see the notes after the results.", "structure": {"cell": {"a": 8.906}, "sites": [["Cs", "8c", 0.25, 0.25, 0.25], ["Co", "4a", 0, 0, 0], ["F", "24e", 0.2012, 0, 0]], "relaxed_in": "r²SCAN+U (U = 2.3 eV on Co)", "starting_structure": "a measured one from the Crystallography Open Database"}, "values": {"lines_allowed_by_symmetry": 4, "strongest_line_cm-1": null, "strongest_line_percent_of_area": null, "strongest_line_efficiency_1e-9_per_cm_per_sr": null, "total_efficiency_1e-9_per_cm_per_sr": null, "lines": [{"frequency_cm-1": 66, "symmetry": "T2g", "kinetic_energy_and_motion": "Cs 100%"}, {"frequency_cm-1": 295, "symmetry": "T2g", "kinetic_energy_and_motion": "F 100%; bends CoF₆ groups"}, {"frequency_cm-1": 462, "symmetry": "Eg", "kinetic_energy_and_motion": "F 100%; stretches Co–F antisymmetrically"}, {"frequency_cm-1": 570, "symmetry": "A1g", "kinetic_energy_and_motion": "F 100%; stretches Co–F symmetrically"}], "optical_modes_by_where_symmetry_allows_them": {"Raman": "A1g + Eg + 2T2g", "infrared": "3T1u", "neither Raman nor infrared": "T1g + T2u"}}, "ground_state": {"method": "r²SCAN+U", "program": "dft", "energy_above_hull_meV_per_atom": 0, "magnetic_order": "ferromagnetic", "kind_of_order_is_decided_in_this_method": false}, "notes_on_the_results": {"notes": ["The lines' areas aren't calculated. The DFT code gives a magnet's only in a GGA, and in PBEsol without a U this one has no gap, or almost none.", "A separate calculation of its harmonic spectrum, by frozen waves, found no imaginary mode at its own wavevectors.", "The remaining notes are on the crystal's structure and ground state.", "The magnetic order is undecided, since the lowest states are too close to rank with confidence.", "The gap depends on the order: in r²SCAN+U and on the same k-points, another state, with opposed spins and no net moment, has a gap that is 0.06 eV wider."]}, "run_times": {"this_property": ["r²SCAN+U finite-difference Γ-point phonons with their ground state (9 atoms, 108 k-points, spin-polarised): 66 s on 16 vCPUs (AMD EPYC).", "PBEsol single point (9 atoms, 4×4×4 k-mesh, spin-polarised): 6 s on 4 vCPUs (Intel Xeon).", "Together these used 18 vCPU-minutes."]}}